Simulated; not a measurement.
{"material": "amorphous C₅₁Si₄₀N₉ at 2.881 g/cm³", "nominal_atomic_percent": {"C": 51.0, "N": 9.0, "Si": 40.0}, "how_its_cells_were_made": "Learned potentials (NEPs) cooled 6 melts of about 100 atoms (starting temperature 4100 to 4700 K) at 9.7 to 37 K/ps, at the stated density. Of several coolings of each, the amorphous one of lowest energy was annealed by the learned potential PET-MAD. The amorphous ones were 6 from NEP89. VASP, in r²SCAN+rVV10 without spin, then relaxed each glass's atoms at 0 K. Springs hindered gas molecules from forming while it was hot. The density is an input. So fast a quench leaves far more dangling bonds than a real film has, and the composition may really crystallise or unmix.", "cell": "Number 5 of 6. One cell's values scatter about the glass's.", "atoms_in_the_cell": {"C": 50, "N": 8, "Si": 39}, "structure": {"method": "A learned potential's quench, last relaxed in r²SCAN+rVV10 by our DFT code.", "cubic_cell_side_angstrom": 10.138, "positions_angstrom": {"C": [[5.92, 4.66, 9.23], [4.94, 4.99, 6.89], [9.11, 2.68, 2.47], [0.07, 0.83, 0.02], [3.05, 3.96, 9.46], [9.66, 1.79, 5.34], [7.26, 1.7, 10.05], [1.74, 1.85, 7.49], [7.81, 5.26, 2.26], [5.66, 3.41, 2.6], [4.53, 3.5, 6.77], [5.4, 3.82, 1.27], [7.39, 5.32, 0.89], [8.3, 7.16, 4.52], [2.49, 9.04, 7.28], [2.28, 2.91, 4.71], [0.51, 5.67, 7.8], [1.56, 4.78, 7.14], [3.08, 8.61, 5.95], [1.81, 4.34, 2.12], [7.27, 7.17, 7.09], [3.06, 1.63, 1.47], [9.27, 5.59, 2.33], [9.53, 8.36, 1.51], [4.54, 1.02, 5.59], [1.81, 0.32, 4.41], [3.94, 7.07, 9.34], [1.01, 6.78, 8.78], [2.39, 9.06, 1.14], [5.11, 8.02, 9.17], [7.89, 0.15, 3.13], [5.95, 0.05, 7.53], [8.33, 5.91, 9.98], [6.52, 0.95, 1.01], [5.4, 1.11, 6.65], [4.59, 3.19, 3.41], [1.22, 7.33, 3.43], [8.67, 1.83, 6.28], [4.16, 7.66, 6.49], [7.76, 9.05, 9.5], [5.73, 2.53, 7.12], [8.83, 1.35, 7.63], [5.34, 0.08, 0.64], [0.8, 0.13, 3.49], [7.16, 0.66, 2.16], [8.35, 7.33, 6.02], [1.27, 6.32, 0.12], [2.84, 5.8, 4.77], [10.06, 7.88, 8.64], [6.21, 4.66, 0.5]], "N": [[6.51, 7.93, 1.98], [8.02, 4.33, 7.43], [0.19, 4.8, 4.5], [3.75, 6.73, 2.06], [7.32, 4.15, 4.72], [5.53, 6.51, 4.19], [4.37, 9.2, 3.29], [10.01, 3.42, 9.61]], "Si": [[4.73, 9.99, 9.0], [8.04, 8.44, 2.76], [3.88, 10.05, 1.82], [1.59, 4.51, 0.28], [9.04, 2.22, 0.59], [9.84, 6.37, 3.87], [4.12, 2.8, 0.32], [2.59, 0.4, 8.25], [1.88, 0.54, 0.34], [0.16, 1.79, 8.52], [5.71, 8.27, 7.36], [7.47, 3.55, 3.07], [9.21, 4.73, 8.63], [7.4, 3.2, 6.23], [0.98, 8.8, 2.38], [1.31, 1.64, 5.65], [2.86, 7.31, 0.65], [9.35, 1.21, 3.65], [3.59, 9.85, 4.71], [2.67, 3.45, 7.73], [1.84, 7.38, 5.18], [8.2, 7.42, 8.76], [10.06, 7.25, 6.79], [4.44, 6.13, 5.53], [7.51, 0.48, 8.52], [5.04, 7.59, 2.91], [7.08, 5.81, 4.05], [6.63, 5.37, 7.65], [4.25, 5.29, 8.78], [2.5, 5.98, 2.99], [2.75, 7.35, 7.95], [9.52, 9.21, 10.0], [2.81, 2.95, 2.86], [1.65, 4.54, 5.35], [0.11, 4.14, 2.87], [9.74, 6.6, 0.92], [5.98, 2.75, 9.01], [4.09, 2.74, 5.12], [6.28, 8.62, 0.38]]}}, "density": {"method": "It's an input.", "g_per_cm3": 2.88}, "pressure": {"method": "The static pressure at that density, in r²SCAN+rVV10 by our DFT code.", "known_error": "It was within 1.5 GPa of VASP's in 19 films. It depends on the quench, and isn't a prediction of a deposited film's stress.", "gpa": 0.9}, "thermal_conductivity": {"method": "Calculated by the harmonic theory of Allen and Feldman, in r²SCAN+rVV10 without spin, by our plane-wave PAW DFT code. That relaxed the cell's atoms again at its volume, to 0.003 eV/Å, and found its force constants by perturbation theory, at 500 eV and the k-point (¼, ¼, ¼). They were interpolated to 4×4×4 wavevectors. The long-ranged forces of the Born charges are left out in this cell, where the filled and empty levels at that k-point, which may be a defect's, lie within 0.5 eV, and the levels there are smeared by 0.05 eV. A mode's diffusivity sums its couplings to the others by the heat flux, and we gave that sum's delta function a Gaussian's standard deviation of 2 meV, which is four spacings of the lower half of the modes. The modes have Bose–Einstein statistics, and the structure is frozen at every temperature. Anharmonicity, the long free paths of sound waves, any electrons' heat and a film's interfaces are left out.", "known_error": "It failed its check, and can read far too low. For 17 films of silicon nitride, silicon and carbon at room temperature, it gave a median 0.7 of the measured value, and 0.4 to 1.0 for eight in ten. It told them apart no better than one constant does. Hydrogenated silicon came out at a third of the measured value, and a bulk diamond-like carbon at under a tenth. Three carbon films read 0.8 to 1.5 at room temperature, and 0.4 to 0.9 at 100 K.", "cautions": ["Some of these results are doubtful; see the notes after them."], "at_300_k_w_per_m_k": 1.35, "along_x_y_and_z_at_300_k_w_per_m_k": [1.4, 1.18, 1.49], "by_temperature_w_per_m_k": {"100 K": 0.506, "150 K": 0.832, "200 K": 1.07, "250 K": 1.24, "300 K": 1.35, "400 K": 1.5, "500 K": 1.58, "600 K": 1.63}, "notes_on_the_results": {"cautions": ["In this cell, halving or doubling the Gaussian changes the value at 100 K by 23%."]}}, "run_times": ["r²SCAN+rVV10 relaxation, perturbation theory and Allen–Feldman sums in our DFT code (97 atoms): 365 s on 16 vCPUs (AMD EPYC)."]}